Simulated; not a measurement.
{"formula": "MgMnBr6", "space_group": "P-31m", "property": "magnetic ground state among collinear orders", "method": {"name": "r²SCAN+U+rVV10 (U = 1.7 eV on Mn)", "program": "dft", "known_error": "On oxides and halides with a U in our tests, it told rightly whether a magnet has a net moment or is an antiferromagnet in 158 of 184, missed measured ordered moments by 0.3 μB on average, and gave an order to 10 of 11 that really have none. Its competing phases and elements may have used any of our builds. Put on one zero, their energies agreed within 0.13 meV per atom in nine of ten, but about one magnetic run in fifty ended in another state."}, "notes": ["The moments are spins alone, and a site's is that within a sphere whose radius is about 0.4 of its atom's shortest bond.", "In our tests on five chlorides and bromides, the gap in r²SCAN with a U was up to 1.5 eV too narrow."], "caution": "Some of these results are doubtful; see the notes after them.", "structure": {"cell": {"a": 6.443, "c": 6.381}, "sites": [["Mg", "1a", 0, 0, 0], ["Mn", "1b", 0, 0, 0.5], ["Br", "6k", 0.3108, 0, 0.2697]], "relaxed_in": "r²SCAN+U+rVV10 (U = 1.7 eV on Mn)", "starting_structure": "a calculated one from the Alexandria database"}, "values": {"magnetic_order": "ferromagnetic", "kind_of_order_is_decided_in_this_method": true, "net_moment_μB_per_formula_unit": 3.0, "magnetisation_T": 0.15, "site_moments_μB": {"Mn": 3.56, "Br": -0.09}, "list_of_orders": [{"order": "parallel spins", "energy_meV_per_magnetic_atom": 0}, {"order": "spins opposed in all of the Mn–Mn pairs at 6.38 Å and none at 6.44 Å", "energy_meV_per_magnetic_atom": 2.6}, {"order": "spins opposed in none of the Mn–Mn pairs at 6.38 Å and 1/3 at 6.44 Å", "energy_meV_per_magnetic_atom": 3.7}, {"order": "spins opposed in none of the Mn–Mn pairs at 6.38 Å and 2/3 at 6.44 Å", "energy_meV_per_magnetic_atom": 7.7}]}, "ground_state": {"method": "r²SCAN+U+rVV10", "program": "dft", "energy_above_hull_meV_per_atom": 131}, "notes_on_the_results": {"notes": ["By their coarse meshes of k-points, the list's energies can be several meV off.", "The crystal's relaxation began in space group C2/m with 8 atoms in the primitive cell, and ended within 0.03 Å of the higher symmetry of space group P-31m.", "This is the lowest state found from nine collinear starts. The list's distances and energies, per Mn, are from rougher runs with fewer k-points, on the structure relaxed from parallel spins. With the two compared states relaxed and with the full k-points, the best other state lies 2.5 meV per Mn higher. The list leaves out further states, from +8.3 up.", "The electrons with a U may settle in several states, and this is the lowest that a search found in this cell."]}}